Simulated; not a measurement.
{"formula": "ZnIn2SnCl6", "space_group": "P1", "property": "electric field gradients and quadrupole couplings", "method": {"name": "r²SCAN+rVV10", "program": "dft", "known_error": "In our tests on 74 crystals, 83 quadrupole couplings of various elements lay typically 10% from the measured ones, and within 25% four times in five, though small ones can be far off."}, "notes": ["The gradients are for atoms at rest. Vzz is the tensor's principal value of largest size. A coupling is the size of eQVzz/h, for the isotope's tabulated quadrupole moment Q (Stone, IAEA, INDC(NDS)-0833, 2021). A site's number counts its element's sites in the structure's order.", "Spin–orbit coupling is left out, which can move the gradients at and beside In and Sn. In our tests it moved some heavy elements' by next to nothing, and Bi's in Bi₂Se₃ by over half.", "The remaining notes are on the crystal's structure and ground state.", "The gap of a halide in r²SCAN+rVV10 is typically 25 to 35% too narrow, by our tests."], "caution": "The crystal's structure or ground state is in some doubt; see the notes after the results.", "values": {"sites": {"Zn": {"Vzz_1e21_V_per_m2": 2.75, "asymmetry": 0.55, "isotope": "67Zn", "quadrupole_coupling_size_MHz": 8.12, "highest_NQR_line_MHz": 2.32}, "In1": {"Vzz_1e21_V_per_m2": -4.69, "asymmetry": 0.32, "isotope": "115In", "quadrupole_coupling_size_MHz": 87.5, "highest_NQR_line_MHz": 14.5}, "In2": {"Vzz_1e21_V_per_m2": -5.79, "asymmetry": 0.52, "isotope": "115In", "quadrupole_coupling_size_MHz": 108, "highest_NQR_line_MHz": 17.6}, "Sn": {"Vzz_1e21_V_per_m2": -18.2, "asymmetry": 0.32}, "Cl1": {"Vzz_1e21_V_per_m2": 10.0, "asymmetry": 0.73, "Vzz_axis": "at 26° to its shortest bond (to Zn)", "isotope": "35Cl", "quadrupole_coupling_size_MHz": 19.8, "highest_NQR_line_MHz": 10.8}, "Cl2": {"Vzz_1e21_V_per_m2": 7.06, "asymmetry": 0.28, "Vzz_axis": "towards a neighbouring Zn", "isotope": "35Cl", "quadrupole_coupling_size_MHz": 13.9, "highest_NQR_line_MHz": 7.06}, "Cl3": {"Vzz_1e21_V_per_m2": 9.14, "asymmetry": 0.24, "Vzz_axis": "towards a neighbouring Zn", "isotope": "35Cl", "quadrupole_coupling_size_MHz": 18.1, "highest_NQR_line_MHz": 9.12}, "Cl4": {"Vzz_1e21_V_per_m2": 9.73, "asymmetry": 0.4, "Vzz_axis": "towards a neighbouring Sn", "isotope": "35Cl", "quadrupole_coupling_size_MHz": 19.2, "highest_NQR_line_MHz": 9.87}, "Cl5": {"Vzz_1e21_V_per_m2": 14.6, "asymmetry": 0.18, "Vzz_axis": "towards a neighbouring Sn", "isotope": "35Cl", "quadrupole_coupling_size_MHz": 28.8, "highest_NQR_line_MHz": 14.5}, "Cl6": {"Vzz_1e21_V_per_m2": 10.7, "asymmetry": 0.79, "Vzz_axis": "towards a neighbouring Zn", "isotope": "35Cl", "quadrupole_coupling_size_MHz": 21.1, "highest_NQR_line_MHz": 11.6}}}, "structure": {"cell": {"a": 6.398, "b": 8.257, "c": 7.109, "alpha": 54.06, "beta": 68.64, "gamma": 75.66}, "sites": [["Zn", "1a", 0, 0, 0], ["In", "1a", 0.2829, 0.2296, 0.2118], ["In", "1a", 0.7211, 0.7794, 0.78], ["Sn", "1a", 0.4403, 0.5126, 0.387], ["Cl", "1a", 0.1096, 0.3202, 0.802], ["Cl", "1a", 0.0912, 0.8542, 0.3519], ["Cl", "1a", 0.1971, 0.8543, 0.8009], ["Cl", "1a", 0.7014, 0.1981, 0.4279], ["Cl", "1a", 0.6056, 0.5278, 0.6399], ["Cl", "1a", 0.6303, 0.9917, 0.0719]], "relaxed_in": "r²SCAN+rVV10", "starting_structure": "a calculated one from the Alexandria database"}, "ground_state": {"method": "r²SCAN+rVV10", "program": "dft", "energy_above_hull_meV_per_atom": 58, "magnetic_order": "none"}, "notes_on_the_results": {"notes": ["By Löwdin's projections, Cl1's p orbital along the axis of Vzz holds 1.74 electrons, and the two across it 1.88 each on average; Cl5's p orbital along the axis of Vzz holds 1.61 electrons, and the two across it 1.90 each on average; Cl6's p orbital along the axis of Vzz holds 1.77 electrons, and the two across it 1.89 each on average. These counts move charge from anions to cations, so they compare only between sites with like neighbours, and to about 0.03 electron. In our tests such counts followed large changes of a gradient, but not always those of about 10%.", "The remaining notes are on the crystal's structure and ground state.", "The crystal's relaxation moved far from the starting structure."]}, "run_times": {"this_property": ["r²SCAN+rVV10 single point with electric field gradients (10 atoms, 144 k-points): 28 s on 16 vCPUs (Intel Xeon).", "r²SCAN+rVV10 single point (10 atoms, 144 k-points): 33 s on 16 vCPUs (Intel Xeon).", "Together these used 16 vCPU-minutes."]}}